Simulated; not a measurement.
{"formula": "LuAsO4", "space_group": "I4_1/amd", "property": "surface energy and band edges", "of": {"face": "(1 0 1)", "termination": "Lu, with 2 O at 0.34 Å beneath it as cut"}, "method": {"name": "r²SCAN on a slab, with HSE06 for the band edges that are marked so", "program": "dft", "known_error": "In our tests on ten faces, ionisation energies were on average 0.4 eV off in HSE06 and 0.8 in r²SCAN, and up to 1.1 and 1.7 too low (MgO), and seven faces' affinities 0.3 and 0.4 eV off on average, and up to 0.9 and 1.2; the surface energy is untested."}, "notes": ["The band edges are the crystal's own, and leave out the face's states in the gap.", "The cut breaks 18.5 Lu–O (2.25 to 2.38 Å) bonds per nm², for the two new faces together.", "The slab is bare and stoichiometric. A learned potential (PET-OMat) chose its cut and starting positions, from which r²SCAN relaxed it, with its middle held. A reconstruction may have been missed.", "The remaining notes are on the crystal's structure and ground state.", "The gap in r²SCAN is typically 20 to 30% too narrow, by our tests."], "values": {"surface_energy_J_per_m2": 1.19, "ionisation_energy_eV": 6.36, "electron_affinity_eV": 1.65, "ionisation_energy_hse06_eV": 7.17, "electron_affinity_hse06_eV": 1.19, "gap_at_face_eV": 4.26, "filled_surface_states_above_valence_top_eV": 0.45, "tensile_surface_stress_averaged_over_directions_N_per_m": 0.3, "outer_atoms_move_out_from_slab_middle_A": {"Lu": -0.35}}, "structure": {"origin_choice": 2, "cell": {"a": 6.958, "c": 6.234}, "sites": [["Lu", "4a", 0, 0.75, 0.125], ["As", "4b", 0, 0.25, 0.375], ["O", "16h", 0, 0.067, 0.1976]], "relaxed_in": "r²SCAN", "starting_structure": "a measured one from the Crystallography Open Database", "slab": {"atoms": 60, "thickness_A": 23.2, "surface_cell": {"a": 5.82, "b": 5.82, "gamma": 106.6}}}, "ground_state": {"method": "r²SCAN", "program": "dft", "energy_above_hull_meV_per_atom": 0, "magnetic_order": "none"}, "run_times": {"this_property": ["The learned potential PET-OMat, first guess at the structure, which DFT may not use (12 atoms): 10 s on 4 vCPUs (Intel Xeon).", "The learned potential PET-OMat, screening and relaxations of candidate slabs, 3 runs (at most 128 atoms): from 76 s (1 face) to 7.0 min (13 faces) on 16 vCPUs, summing to 9.6 min.", "r²SCAN relaxation in a fixed cell (36 atoms, 9 k-points, cell with vacuum, 6 steps): 33 s on 4 vCPUs (AMD EPYC 9R45).", "r²SCAN single point, 2 runs: 7 s (12 atoms, 84 k-points) and 30 s (36 atoms, 12 k-points, cell with vacuum) on 4 vCPUs.", "r²SCAN relaxation in a fixed cell, 5 runs (9 k-points, cell with vacuum): from 14 s (36 atoms, 5 steps) to 21 s (60 atoms, 5 steps) on 16 vCPUs (AMD EPYC), summing to 88 s.", "r²SCAN single point, 5 runs (cell with vacuum): from 13 s (36 atoms, 16 k-points) to 29 s (60 atoms, 16 k-points) on 16 vCPUs (AMD EPYC), summing to 1.7 min.", "r²SCAN single point, 5 runs: from 11 s (12 atoms, 80 k-points) to 30 s (36 atoms, 9 k-points, cell with vacuum) on 4 vCPUs (AMD EPYC), summing to 1.7 min.", "r²SCAN single point with band energies, 3 runs (60 atoms, cell with vacuum): from 43 s (12 k-points, bands at 16 k-points) to 64 s (16 k-points, bands at 38 k-points) on 16 vCPUs (AMD EPYC), summing to 2.5 min.", "r²SCAN single point with band energies, 2 runs (12 atoms, bands at 1 k-point): 7 s (32 k-points) and 7 s (45 k-points) on 4 vCPUs (AMD EPYC).", "HSE06 single point with band energies (12 atoms, 32 k-points, bands at 2 k-points): 11 s on 16 vCPUs (AMD EPYC).", "HSE06 single point, 3 runs (36 atoms, cell with vacuum): from 26 s (4 k-points) to 57 s (9 k-points) on 16 vCPUs (AMD EPYC), summing to 2.2 min.", "Together these used 4.9 vCPU-hours.", "These runs were for 3 cuts of its faces together."]}}